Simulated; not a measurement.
{"formula": "Ge4Se3S", "space_group": "P-1", "property": "a dopant's or impurity's charge states, levels and formation energy", "of": {"defect": "Te on Se's site", "site": ["Se", "2i", 0.2975, 0.8064, 0.8498]}, "series": ["Guests on Se's site in Ge4Se3S (P-1)", "Te on Se's site in different crystals"], "results": {"r²SCAN+rVV10": {"method": {"name": "r²SCAN+rVV10 supercell at one k-point, searched from several starting structures in PBEsol, corrected for its size, and set against HSE06's band edges, with the energies of the states that are stable or nearly so from a larger supercell of 144 atoms at four k-points", "program": "VASP 6.6.1 for the supercells and the alignment of the band edges, and our DFT code for the host's permittivities, gap in HSE06 and competing phases, with our own scripts for the search, the relaxations and the size correction", "known_error": "As it's run here, against 16 measured levels of s and p elements on a site (12 in Si or Ge), this method was 0.09 eV off on average, or 7% of the gap (34% at worst), where guessing mid-gap is 31% off. That passed our mark. It gave no value for 2 more. The tests of the method as it's run here weren't blind: the calculation, and our rules for which values count, were refined after results on those cases had been seen, though nothing was fitted to them. Formation energies were checked only for 8 interstitial 3d metals in Si, and were 0.43 eV (16%) from measured ones on average, and mostly too low.", "formation_energies": "They are VASP's, all shifted by under 0.01 eV, which is our DFT code's difference from it on single points at a charge of 0, each with its own elements. That is because VASP's PAW files here are lighter."}, "values": {"host_band_gap_in_HSE06_eV": 1.46, "stable_charges": [0], "transition_levels": [], "formation_energy_with_fermi_level_at_valence_band_top_eV": {"0": 0.21}, "formation_energy_with_fermi_level_in_mid_gap_eV": 0.21, "growth_for_these_energies": {"favours_the_defect": "most", "chemical_potentials_from_elements_at_0_K_eV": {"Te": -0.13, "Se": -0.48}, "in_equilibrium_with": ["the phases into which the crystal would decompose, in its place", "solid GeTe from Alexandria", "solid GeSe from Alexandria"]}}, "bader_charges": {"method": "Bader's partition of r²SCAN+rVV10's density in our DFT code, on VASP's structures and spins, in units of e. They are usually much smaller than formal charges.", "by_the_cell's_charge": {"0": {"guest": -0.39, "atom_that_it_replaces": -0.68, "nearest_neighbours": [{"element": "Ge", "count": 3, "mean_charge": 0.64, "in_the_perfect_crystal": 0.72}]}}}, "second_code": {"method": "Our DFT code repeated the stable states in r²SCAN+rVV10 as single points on VASP's structures and spins, with its own PAW files and its own energies of the elements. It then searched each for a lower electronic state, with the spin free and the atoms held. The structures, the band edges, any change in a larger supercell and any hydrogen-like estimate are taken from the first calculation, so those aren't checked.", "formation_energy_from_the_elements_in_mid_gap": {"VASP_eV": 0.57, "dft_eV": 0.56, "difference_as_percent": -0.7}, "search_by_charge": {"0": "It found no state more than 0.05 eV lower."}}}, "HSE06": {"method": {"name": "HSE06 supercell at one k-point, with the atoms relaxed from where r²SCAN+rVV10 left them after a search in PBEsol, and corrected for its size, with r²SCAN+rVV10's changes of energy in a larger supercell of 144 atoms at four k-points", "program": "Our DFT code, after the semilocal runs in VASP 6.6.1, with our own scripts for the search, the relaxations and the size correction", "known_error": "As it's run here, against 18 measured levels of s and p elements on a site (13 in Si or Ge), this method was 0.08 eV off on average, or 9% of the gap (36% at worst), and mostly too high, where guessing mid-gap is 32% off. That passed our mark. The tests of the method as it's run here weren't blind: the calculation, and our rules for which values count, were refined after results on those cases had been seen, though nothing was fitted to them."}, "values": {"host_band_gap_eV": 1.47, "stable_charges": [0], "transition_levels": []}}, "DD-RSH-CAM": {"method": {"name": "DD-RSH-CAM supercell at one k-point, with the atoms relaxed from where r²SCAN+rVV10 left them after a search in PBEsol, and corrected for its size, with r²SCAN+rVV10's changes of energy in a larger supercell of 144 atoms at four k-points", "program": "Our DFT code, after the semilocal runs in VASP 6.6.1, with our own scripts for the search, the relaxations and the size correction", "known_error": "As it's run here, against 16 measured levels of s and p elements on a site (13 in Si or Ge), this method was 0.10 eV off on average, or 10% of the gap (42% at worst), and mostly too high, where guessing mid-gap is 31% off. That passed our mark. It gave no value for 2 more. The tests of the method as it's run here weren't blind: the calculation, and our rules for which values count, were refined after results on those cases had been seen, though nothing was fitted to them."}, "values": {"host_band_gap_eV": 1.41, "stable_charges": [0], "transition_levels": []}}}, "agreement": "The functionals r²SCAN+rVV10, HSE06 and DD-RSH-CAM agree that this defect stays neutral, with no donor or acceptor level. These results aren't independent: the hybrids start from r²SCAN+rVV10's structures and spins, or from each other's, and try no other charge, and r²SCAN+rVV10 takes HSE06's band edges.", "formation_energy_from_the_elements_in_mid_gap": {"about": "The guest comes from its element at 0 K, and any atom that it replaces returns to its own, so no compound limits their chemical potentials. The Fermi level is in the middle of HSE06's gap, and each method has its own lowest charge there. The elements have r²SCAN's structures and magnetic orders in each method, but for weak moments and moves worth under 0.05 eV, and any change that r²SCAN found in a larger supercell is added in each. Unless it's noted otherwise, the r²SCAN and rev-vdW-DF2 values are VASP's, shifted by our DFT code's difference from it on single points in r²SCAN. The HSE06 value comes from the same code and supercells as its levels, with no dispersion forces. The rev-vdW-DF2 value comes from single points in VASP on r²SCAN's structures and spins, at each charge within 0.5 eV of the lowest in r²SCAN. HSE06's and rev-vdW-DF2's formation energies haven't been checked against measurements.", "r²SCAN+rVV10": {"program": "VASP, shifted towards our DFT code", "charge": 0, "energy_eV": 0.56}, "HSE06": {"program": "our DFT code", "charge": 0, "energy_eV": 0.52, "by_charge_with_fermi_level_at_valence_band_top_eV": {"0": 0.52}}, "rev-vdW-DF2": {"program": "VASP, shifted towards our DFT code", "charge": 0, "energy_eV": 0.53}, "agreement": {"on_the_sign": "they agree", "spread_eV": 0.04, "spread_as_percent_of_the_mean_size": 7}}, "explaining_quantities": {"about": "These are for the first supercell, and the charges that came out stable, except those whose energy is only an estimate. Each functional relaxes from the last one's structure, and stops once it's predicted to gain under 8 meV more (16 in r²SCAN, after its first step), so distances may be a few hundredths of an Å off its own minimum, or still the last one's. One k-point can split bonds that should be equal, by as much as 6% for a soft centre in a narrow gap, and so a splitting of that size doesn't show a real distortion. A guest's move off its site may be false too. Orbitals are Kohn–Sham ones at the supercell's one k-point, which misses the band edges, and count from that functional's own valence-band top with no correction for the cell's charge, so they aren't transition levels. The nearest atoms needn't all be bonded.", "host_band_edges_on_r²SCAN+rVV10's_structure_with_the_mean_potentials_aligned": {"r²SCAN+rVV10": {"valence_band_top_eV": 0.0, "conduction_band_bottom_eV": 1.1}, "HSE06": {"valence_band_top_eV": -0.16, "conduction_band_bottom_eV": 1.3}}, "host_static_permittivity_in_r²SCAN_principal_values": [17.0, 17.6, 21.9], "r²SCAN+rVV10": {"moments_and_shares": "within VASP's atomic spheres", "nearest_atoms_of_the_replaced_atom_Å": {"Ge": [2.54, 2.55, 2.59]}, "by_charge": {"0": {"no_atom_moved_in_this_functional": true, "nearest_atoms_Å": {"Ge": [2.71, 2.72, 2.78, 3.35, 3.37]}, "guest_off_its_site_Å": 0.1, "largest_move_of_a_host_atom_Å": 0.14, "the_cell's_moment_μB": 0, "highest_filled_orbital": {"eV": -0.13, "percent_on_the_guest": 4}, "lowest_empty_orbital": {"eV": 1.21, "percent_on_the_guest": 1}}}}, "HSE06": {"moments_and_shares": "Hirshfeld's and Voronoi's, in our DFT code", "nearest_atoms_of_the_replaced_atom_Å": {"Ge": [2.54, 2.54, 2.57]}, "by_charge": {"0": {"nearest_atoms_Å": {"Ge": [2.71, 2.71, 2.77, 3.36, 3.37]}, "guest_off_its_site_Å": 0.12, "largest_move_of_a_host_atom_Å": 0.14, "the_cell's_moment_μB": 0, "highest_filled_orbital": {"eV": -0.13, "percent_on_the_guest": 4}, "lowest_empty_orbital": {"eV": 1.58, "percent_on_the_guest": 1}}}}, "DD-RSH-CAM": {"moments_and_shares": "Hirshfeld's and Voronoi's, in our DFT code", "nearest_atoms_of_the_replaced_atom_Å": {"Ge": [2.55, 2.55, 2.58]}, "by_charge": {"0": {"nearest_atoms_Å": {"Ge": [2.71, 2.72, 2.79, 3.35, 3.37]}, "guest_off_its_site_Å": 0.11, "largest_move_of_a_host_atom_Å": 0.15, "the_cell's_moment_μB": 0, "highest_filled_orbital": {"eV": -0.12, "percent_on_the_guest": 4}, "lowest_empty_orbital": {"eV": 1.54, "percent_on_the_guest": 1}}}}}, "structure": {"host": {"relaxed_in": "r²SCAN+rVV10", "relaxed_by": "our DFT code", "cell": {"a": 5.879, "b": 5.879, "c": 11.485, "alpha": 101.76, "beta": 102.22, "gamma": 100.71}, "sites": [["Ge", "2i", 0.1277, 0.246, 0.1248], ["Ge", "2i", 0.2418, 0.616, 0.6208], ["Ge", "2i", 0.2437, 0.8702, 0.3798], ["Ge", "2i", 0.3627, 0.2547, 0.8678], ["Se", "2i", 0.2075, 0.697, 0.1512], ["Se", "2i", 0.2975, 0.8064, 0.8498], ["Se", "2i", 0.3033, 0.2989, 0.3545], ["S", "2i", 0.1889, 0.2112, 0.6502]], "starting_structure": "an ordered model of a disordered alloy, made by putting other elements into a structure from the Materials Project or the Crystallography Open Database and relaxing it with the learned potential PET-OMat"}, "defect_in_r²SCAN+rVV10": {"supercell_vectors_Å": [[-11.759, 0.017, -0.021], [3.539, -2.952, -10.849], [-3.71, -11.548, 0.007]], "the_16_nearest_atoms_from_the_guest_by_charge_Å": {"0": [["Ge", -2.67, -0.38, 0.24], ["Ge", -0.16, 2.71, 0.14], ["Ge", 0.45, -0.51, -2.7], ["Ge", 0.9, -3.23, 0.11], ["Ge", 3.35, -0.35, 0.21], ["Ge", 1.33, -1.14, 2.97], ["Se", 1.21, 1.39, 3.2], ["S", 0.46, -2.91, -2.28], ["Se", -1.19, -1.48, 3.21], ["Se", -2.96, -0.01, -2.28], ["Se", 2.36, 2.92, -0.1], ["S", -0.63, 2.94, -2.24], ["Se", 2.96, -0.03, -2.31], ["Se", -2.48, -2.89, -0.1], ["Ge", -2.18, 1.77, 2.86], ["Se", 3.41, -2.87, -0.08]]}}}, "notes": {"on all the methods": ["Charges from +2 to −2 were calculated, in a supercell of 64 atoms whose images lie 11.8 Å apart. There, at one mean-value k-point, away from Γ, VASP relaxed 84 defect structures with PBEsol, and then, with r²SCAN+rVV10, the best at each charge that the defect held. A relaxation stops, often at its first step in the second functional, once it is predicted to gain under 4 meV more in the first or 8 meV in the second (16 after its first step), and that gain is counted. One that runs out of steps may have up to 50 meV left. The size correction (after Kumagai and Oba) uses a static permittivity of 17 to 22 by axis. Of the structures in PBEsol, 4 began from random distortions on the reported site, at a charge of 0. Where PBEsol left other forms near the best there, the lowest few were relaxed in r²SCAN+rVV10 too. That stage found no clearly lower state that is counted. Each of three sites of Se had its own search through the charges. The numbers here are for the site Se2, on which the defect costs least in r²SCAN+rVV10, to within 0.1 eV, in mid-gap.", "The levels on the other sites are only for information, and are from r²SCAN+rVV10's energies in the first supercell, counted from HSE06's valence-band top. On Se1 it costs as much in mid-gap, and has no level in the gap. On Se3 it costs 0.01 eV more in mid-gap, and has no level in the gap.", "An electron that might trap itself beside it wasn't sought.", "Only the nearest neighbours are listed, so longer bonds may be left out.", "An element's sites are numbered in the order in which the structure lists them.", "Every value leaves out spin–orbit coupling, which in r²SCAN+rVV10 hardly changes the host's gap.", "The host was relaxed with its symmetry kept. On a coarser k-mesh that both codes took, VASP's gap with the supercell's PAW files differs from our DFT code's in HSE06 by −0.006 eV (−0.4%), and in DD-RSH-CAM by +0.026 eV (+1.8%).", "DD-RSH-CAM's share of exact exchange comes from the electronic permittivity in r²SCAN, and wasn't made self-consistent. Fitted to the screening in the random-phase approximation on r²SCAN's bands, its inverse range is 1.24 Å⁻¹.", "The search can still miss a lower structure. In 91 settled defects of a random sample, twelve further random starting structures at each charge that they held lowered the least energy at some Fermi level by over 0.1 eV in 11, in r²SCAN's first supercell. The median of those falls was 0.4 eV (17% of the gap), and the largest 1.9 eV. Counting unstable charges too, 27 of 424 states fell by over 0.1 eV. This record's values include no such further random structures.", "To scale any error here, 0.1 eV is 6.9% of this crystal's gap in HSE06. The tests and other runs of ours that the methods' notes cite mostly used earlier builds of the programs."], "on r²SCAN+rVV10": ["Aligned by the mean electrostatic potential, HSE06's valence-band top lies 0.16 eV below r²SCAN+rVV10's, and its conduction-band bottom 0.19 eV above r²SCAN+rVV10's, whose gap is 1.10 eV with the supercell's settings. Unless it is said below, a deep level stays put while those edges move, so its depth changes by that edge's shift.", "With r²SCAN+rVV10, VASP also relaxed the states that are stable or nearly so in a larger supercell, of 144 atoms whose images lie 15.6 Å apart, and corrected them likewise. That changed their energies by 0.00 eV at 0. In that cell they and the perfect crystal were last relaxed with four k-points in place of one, which by itself changed their energies by up to 0.02 eV. The results include those changes, while the structures are the first cell's. Any other charge takes the change of the nearest one that was repeated. Counting from the valence-band top, the first cell alone gave no level in the gap.", "The defect is neutral at every Fermi level, with no level in the gap.", "At a charge of 0, it has 3 Ge at 2.71 to 2.78 Å, where Se had 3 Ge at 2.55 Å.", "These energies put the crystal 31 meV per atom above its competing phases of other formulas, so it is taken as level with them, which narrows the chemical potentials' range or fixes them.", "The chemical potentials rest on energies at 0 K in r²SCAN+rVV10, by our DFT code, of the elements, the host and any competing phases, each relaxed within its symmetry and searched for lower magnetic states in small cells. Those phases were picked from lists of known and predicted crystals by earlier calculations and learned potentials' estimates, so one may have been missed. Unmeasured cells that seem to be only the host with a little of the guest weren't counted.", "The formation energy depends only on the difference between the two chemical potentials, and other pairs may give the same."], "on HSE06": ["Our DFT code then relaxed the perfect cell and one of the defect's structures in HSE06, on the same lattice but without dispersion forces. The perfect cell's atoms moved by up to 0.02 Å, which gained 0.02 eV, and the defect's structures were given the same moves beforehand. The valence-band top and the gap of 1.47 eV are HSE06's by our DFT code for the crystal's own cell, whose atoms were relaxed likewise, but on a k-mesh and with its symmetry kept. That widened the gap by 0.01 eV.", "At each structure's end our DFT code searched for a lower electronic state, with the net spin free. The atoms were held in that search, so it can miss a state that is lower only once they have moved. For the states that count it found none more than 0.03 eV lower.", "With r²SCAN+rVV10, VASP also relaxed the states that are stable or nearly so in a larger supercell, of 144 atoms whose images lie 15.6 Å apart, and corrected them likewise. That changed their energies by 0.00 eV at 0. In that cell they and the perfect crystal were last relaxed with four k-points in place of one, which by itself changed their energies by up to 0.02 eV. HSE06 wasn't run in that cell, and its energies at those charges are given the same changes. Any other charge takes the change of the nearest one that was repeated.", "The defect is neutral at every Fermi level, with no level found in the gap. No positive state was found to be stable in the gap. No negative state was found to be stable in the gap.", "Counting from the valence-band top, the study from r²SCAN+rVV10's energies, in HSE06's gap of 1.46 eV on r²SCAN's structure, has no level in the gap.", "At a charge of 0, it has 3 Ge at 2.71 to 2.77 Å, where Se had 3 Ge at 2.55 Å.", "The defect's own relaxation in HSE06 gained 0.00 eV at 0."], "on DD-RSH-CAM": ["Our DFT code then relaxed the perfect cell and one of the defect's structures in DD-RSH-CAM, on the same lattice but without dispersion forces. The perfect cell's atoms moved by up to 0.02 Å, which gained 0.01 eV, and the defect's structures were given the same moves beforehand. The valence-band top and the gap of 1.41 eV are DD-RSH-CAM's by our DFT code for the crystal's own cell, whose atoms were relaxed likewise, but on a k-mesh and with its symmetry kept. That hardly changed the gap. DD-RSH-CAM's share of exact exchange falls from 100% at short range to 8% at long range, which is the inverse of the crystal's electronic permittivity, and is half way between at 0.4 Å.", "At each structure's end our DFT code searched for a lower electronic state, with the net spin free. The atoms were held in that search, so it can miss a state that is lower only once they have moved. For the states that count it found none more than 0.03 eV lower.", "With r²SCAN+rVV10, VASP also relaxed the states that are stable or nearly so in a larger supercell, of 144 atoms whose images lie 15.6 Å apart, and corrected them likewise. That changed their energies by 0.00 eV at 0. In that cell they and the perfect crystal were last relaxed with four k-points in place of one, which by itself changed their energies by up to 0.02 eV. DD-RSH-CAM wasn't run in that cell, and its energies at those charges are given the same changes. Any other charge takes the change of the nearest one that was repeated.", "The defect is neutral at every Fermi level, with no level found in the gap. No positive state was found to be stable in the gap. No negative state was found to be stable in the gap.", "Counting from the valence-band top, the study from r²SCAN+rVV10's energies, in HSE06's gap of 1.5 eV, has no level in the gap.", "At a charge of 0, it has 3 Ge at 2.71 to 2.79 Å, where Se had 3 Ge at 2.56 Å.", "The defect's own relaxation in DD-RSH-CAM gained 0.00 eV at 0."]}, "run_times": ["HSE06 single point, with a search for lower states, in our DFT code (64 atoms): 206 s on 8 vCPUs (AMD EPYC).", "HSE06 relaxation, with a search for lower states, in our DFT code, 2 runs (64 atoms): 131 to 247 s each on 8 vCPUs (AMD EPYC).", "HSE06 band edges of the host in our DFT code (16 atoms): 18 s on 16 vCPUs (AMD EPYC).", "HSE06 relaxation of the host's own cell in our DFT code (16 atoms): 236 s on 8 vCPUs (Intel Xeon).", "HSE06 band edges of the host in our DFT code (16 atoms): 35 s on 8 vCPUs (AMD EPYC).", "DD-RSH-CAM single point, with a search for lower states, in our DFT code (64 atoms): 311 s on 8 vCPUs (AMD EPYC).", "DD-RSH-CAM relaxation, with a search for lower states, in our DFT code, 2 runs (64 atoms): 286 to 362 s each on 8 vCPUs (AMD EPYC).", "DD-RSH-CAM band edges of the host in our DFT code (16 atoms): 32 s on 16 vCPUs (AMD EPYC).", "DD-RSH-CAM relaxation of the host's own cell in our DFT code (16 atoms): 495 s on 8 vCPUs (Intel Xeon).", "DD-RSH-CAM band edges of the host in our DFT code (16 atoms): 177 s on 8 vCPUs (Intel Xeon).", "HSE06 single point of a reference in our DFT code, 2 runs (3 atoms): 17 to 22 s each on 8 vCPUs (AMD EPYC).", "r²SCAN+rVV10 single point, with a search for lower states, in our DFT code, 2 runs (64 atoms): 91 to 227 s each on 8 vCPUs (Intel Xeon).", "r²SCAN+rVV10 single point of a reference in our DFT code, 2 runs (3 atoms): 3 to 18 s each on 8 vCPUs (AMD EPYC, Intel Xeon)."]}